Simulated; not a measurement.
{"formula": "K2Tl3Br5", "space_group": "C2/m", "property": "orbital make-up of the electronic states", "method": {"name": "r²SCAN+rVV10, with Löwdin's projections of the states", "program": "our DFT code", "known_error": "In our tests on 61 crystals, our DFT code and VASP agreed within 0.05 eV on a centre and 1 point on a share nine times in ten, but another choice of orbitals often changes a share by 10 to 60% of itself, and typically moves a centre by 0.1 eV, or by 0.3 for an early metal's d and 0.7 for a metal's p."}, "notes": ["Our DFT code projects the states on free atoms' orbitals, made orthogonal by Löwdin's method, and our own script averages over energy, so counts and shares are approximate.", "A shell's centre is the mean energy of the middle 80% of its filled states, over all its element's atoms, and its marks are the means around their 10% and 90% points. Its count includes its share of the bonds, so a formally empty shell has one too.", "Energies are from the valence-band top, and states are counted down to −17 eV. A shell may have gaps between its marks, so its centre is a mean and needn't be a level. Weight in a distant band can pull a mark far out, and the centre too.", "The shares of the highest filled and the lowest empty state are means over any states that are degenerate with them. Those within 0.3 eV can differ, since a flatter band nearby can outweigh that state.", "The rest of the states lies in shells that aren't named, such as most elements' outer s, or in no orbital, as between the atoms. Most metals' empty p shells aren't projected on, so their neighbours' counts and shares take in part of that weight.", "These states are calculated without spin–orbit coupling, which would split Br 4p and Tl 6p.", "The remaining notes are on the crystal's structure and ground state.", "Without spin–orbit coupling, the gap in r²SCAN+rVV10 of a halide of Tl or Pb is typically about 10% too narrow.", "With spin–orbit coupling a gap in r²SCAN+rVV10 is usually too narrow, so it needn't be nearer the real one than the gap without."], "values": {"filled_shells": {"K 3p": {"electrons_per_atom": 6.0, "centre_eV": -12.51, "lower_mark_eV": -12.6, "upper_mark_eV": -12.4}, "Tl 6s": {"electrons_per_atom": 1.9, "centre_eV": -3.71, "lower_mark_eV": -5.0, "upper_mark_eV": -0.3}, "Tl 6p": {"electrons_per_atom": 0.8, "centre_eV": null, "lower_mark_eV": null, "upper_mark_eV": -1.4}, "Br 4p": {"electrons_per_atom": 5.5, "centre_eV": -1.52, "lower_mark_eV": -2.8, "upper_mark_eV": -0.5}}, "shares_within_0.3_eV_of_the_valence_band_top_percent": {"Br 4p": 71, "Tl 6s": 26, "Tl 6p": 1, "the rest": 2}, "shares_within_0.3_eV_of_the_conduction_band_bottom_percent": {"Tl 6p": 78, "Br 4p": 14, "Tl 6s": 1, "the rest": 8}, "shares_of_the_highest_filled_state_percent": {"Br 4p": 74, "Tl 6s": 24, "Tl 6p": 1, "the rest": 1}, "shares_of_the_lowest_empty_state_percent": {"Tl 6p": 78, "Br 4p": 14, "the rest": 8}}, "structure": {"cell": {"a": 17.171, "b": 4.325, "c": 11.862, "beta": 126.73}, "sites": [["K", "4i", 0.1648, 0, 0.7657], ["Tl", "2a", 0, 0, 0], ["Tl", "4i", 0.3896, 0, 0.6366], ["Br", "2d", 0, 0.5, 0.5], ["Br", "4i", 0.2187, 0, 0.3009], ["Br", "4i", 0.3882, 0, 0.0743]], "relaxed_in": "r²SCAN+rVV10", "starting_structure": "a calculated one from the Alexandria database"}, "ground_state": {"method": "r²SCAN+rVV10", "program": "our DFT code", "energy_above_hull_meV_per_atom": 66, "magnetic_order": "none"}, "notes_on_the_results": {"notes": ["Part of Tl 6p lies far down, among the s bands, which pull its lower mark down to −13.9 eV, and can pull its centre too, which comes out at −3.89 eV, so neither is given as a value.", "The highest energy at which K 3p holds most of the states is −12.40 eV, and the next band begins 2.05 eV above that."]}, "run_times": {"this_property": ["Our DFT code, r²SCAN+rVV10 single point with density of states (10 atoms, 6×6×6 k-mesh, 14×14×14 k-mesh for the density of states): 46 s on 16 vCPUs (AMD EPYC)."]}}